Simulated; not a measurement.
{"title": "First ligand exchange, on α-cristobalite SiO₂(101) with 4.9 single silanols per nm²: TiF₄ binds at O–H and loses F as HF", "sort": "first ligand exchange", "process": "Steps of this sort occur in a precursor's half-cycle of atomic layer deposition. These molecules and this surface are one of many combinations that were calculated for comparison, and need not be a working process.", "equation": "O–H* + TiF₄ → O–TiF₃* + HF", "notation": "A star marks what is bound to the surface.", "surface": "α-cristobalite SiO₂(101) with 4.9 single silanols per nm²", "molecules": ["TiF₄, titanium tetrafluoride", "HF, hydrogen fluoride"], "series": [{"series": "on several surfaces: TiF₄ binds at X–H and loses F as HF", "what_changes": "the surface", "here": "α-cristobalite SiO₂(101) with 4.9 single silanols per nm²"}, {"series": "on α-cristobalite SiO₂(101) with 4.9 single silanols per nm²: MF₄ binds at O–H and loses F as HF", "what_changes": "the central atom M", "here": "Ti"}, {"series": "on α-cristobalite SiO₂(101) with 4.9 single silanols per nm²: TiL₄ binds at O–H and loses L as HL", "what_changes": "the ligand L", "here": "F"}], "method": {"slab": "The slab was cut from the bulk crystal, with two sheets of tetrahedra. Its lowest layers are held at the bulk's places, and their cut bonds are capped with H. Its top was annealed with the learned potential PET-MAD-S 1.6, and r²SCAN+rVV10 then chose among several forms. The cell has r²SCAN+rVV10's own lattice constants. For this record DFT relaxed all but the 40 held atoms of the slab's 112 (Si₃₂H₁₆O₆₄), in a periodic cell of 12.86 by 12.86 Å at 99° (1.63 nm²) that is 25 Å high. Any DFT that went into making the slab beforehand, as for its lattice constants, was done in our DFT code, another plane-wave PAW code.", "dft": "Plane-wave PAW DFT in VASP 6.6.1, with a cutoff of 500 eV, the Γ point alone, Gaussian smearing of 0.01 eV and a dipole correction. Each gas is one molecule in a box, at the same cutoff. The PAW datasets are VASP's F_GW_new, H_GW, O_GW_new, Si and Ti_sv_GW, whose projectors are applied in real space on slabs. Structures were converged on r²SCAN+rVV10's own forces, to 0.03 eV/Å unless a doubt says otherwise, by our optimiser, in which a learned potential only chooses the next point. Each energy is then a single point from a fresh start, with its total moment held at a whole number. Where a closed shell on a slab had orbitals that polarise easily, or a narrow gap, a start with opposed moments was tried too, and a triplet if that won, if the gap was narrow or, in r²SCAN+rVV10, if one atom had filled and empty levels close together. A molecule with a small gap was tried at other total moments. Other methods began from r²SCAN+rVV10's moments, and on a slab kept an open shell's total. The lowest state is given, and that search can miss a lower one. The values in HSE06-D3(BJ), rev-vdW-DF2 and RPBE are such single points on r²SCAN+rVV10's structures, and not those methods' own minima or saddles. RPBE has no dispersion term, so can put a state that dispersion binds, as it does a large adsorbed molecule, far too high. Short launches in RPBE start each run, seed its spins, and print the charges of r²SCAN+rVV10's orbitals, which they then hold still. Their energies and forces, of which VASP can warn, aren't used.", "search": "Paths were searched with the potential PET-MAD (PET-MAD-S 1.6, learned from r²SCAN without spin), with D3(BJ) added. From 16 choices of reacting atoms it relaxed 191 poses with the bonds half made, tried to climb from 32 of them to saddles, and drove the bonds from 20 other starts, and found 45 paths, repeats included. The choices were of these sorts: at an OH bonded to one Si, with that group's own hydrogen; at an OH bonded to one Si, with the proton of a neighbour, an OH bonded to one Si; at an OH bonded to one Si, with that group's own hydrogen, from a start that also touches an OH bonded to one Si. A second learned potential made 161 further searches for saddles and relaxed 200 poses of the adsorbed gas. The path that is given began as the second potential's proposal. 8 of the lowest paths were then tried in DFT. The record gives one that runs downhill from the gas if there is one, and otherwise the lowest, preferring those without side reactions. Each saddle has a negative curvature in DFT, and was followed down on both sides. A lower path, or another reaction altogether, may exist. Any barrier between the gas and the path's start wasn't searched for in DFT.", "clusters": "A value “on a cluster” is the slab's in HSE06-D3(BJ), plus the named method's less HSE06-D3(BJ)'s on H12F4O3Si3Ti, which is cut from each structure around the reacting atoms, with H on its 9 cut bonds. A gas is its own cluster. Those runs are PySCF's, all-electron and scalar-relativistic (X2C), with density fitting and no counterpoise correction. The functionals are in x2c-TZVPPall with added diffuse functions, and the VV10 and rVV10 terms are evaluated on densities that were converged without them. Whatever the cluster leaves out, such as most of a molecule's binding by dispersion, stays the hybrid's. As a test of the cut, the change from r²SCAN+rVV10 to HSE06-D3(BJ) in the barrier differs by 0.01 eV between cluster and slab, or 1% of that value. In six other cases, ωB97M-V's values on a cluster lay a mean 0.07 eV (6%) from its values on the whole slab in our DFT code, mostly binding more, and 0.19 eV (25%) for one adsorption.", "zero_point_terms": "They are harmonic, from the vibrations of 11 atoms at and around the reacting bonds, with all the others held. Each is for r²SCAN+rVV10's own states, and needn't suit a method whose value is between others. DFT's are from central differences of 0.03 Å, which soften the turning of an X–H, so that a free H₂'s or HF's reads up to about 200i cm⁻¹. "}, "known_errors": ["This sort of step missed our check against measurements. Against 4 measured apparent activation energies, of silanes with silica's OH and of water with Al–CH₃, with zero-point terms added, r²SCAN+rVV10 was off by 0.27 eV on average (31% of their mean size), and too low in 2. On the same structures the error was 0.26 eV (30%) in HSE06-D3(BJ), 0.28 eV (33%) in rev-vdW-DF2, 0.48 eV (56%) in RPBE. Of 5 differences over 0.3 eV between those cases, r²SCAN+rVV10 had the right sign in 3, and was off by 0.45 eV (55%) on average. One reference was measured in supercritical CO₂, and one is our slope through two measured rates. No barrier of a metal precursor, or on a nitride, was checked. As a rough test of energies, one molecule's ligand exchanges in r²SCAN+rVV10 released this share of a whole cycle's measured heat, which includes the film's condensation: 72% for Al₂O₃. These checks, and any counts of repeated searches, are from calculations in our DFT code, another code. On our DFT code's structures for 81 cases, VASP's barriers and energies differed from that code's by a mean 0.016 eV in r²SCAN+rVV10 (1.4% of their mean size), by 0.009 eV or less in HSE06-D3(BJ) and RPBE (under 1%), and by 0.031 eV in rev-vdW-DF2 (3%). In the 38 quickest of 64 cases that were repeated whole, r²SCAN+rVV10's values differed by a median 0.013 eV (1%). But three of those searches ended with another path or site, and had values up to fourfold, or 1.5 eV, apart.", "In 97 random steps of this kind, searched with one potential, a second search with twice the tries found a path more than 0.1 eV lower, or one with no barrier, in 16, where barriers averaged 0.9 eV. Three slower ones hadn't ended, and neither search can find a mechanism that wasn't among its routes.", "In our DFT code, a finer k-mesh moved barriers and reaction energies by under 0.01 eV on average (under 1%), and by 0.17 eV at most.", "Energies are electronic ones, extrapolated to no smearing, with no zero-point, thermal or entropy terms and no spin–orbit coupling. They hold for this slab and coverage, and the slab's size wasn't varied for this case."], "reacting_bonds": {"site_and_mechanism": "at an OH bonded to one Si, with the proton of a neighbour, an OH bonded to one Si", "bonds_to_form": ["H109–F115", "Ti113–O98"], "bonds_to_break": ["O105–H109"], "pairs_that_the_search_drew_together": ["H102–O105"], "bonds_free_to_break_or_stay": ["Ti113–F115", "O98–H102"]}, "outcome": "One saddle was found on the path. The path's largest rise is from the adsorbed complex to the products apart.", "values": [{"quantity": "barrier", "definition": "The energy of the saddle less that of the adsorbed complex. The path itself starts 0.17 eV above the latter, and no barrier between those two was calculated.", "eV": {"r²SCAN+rVV10": 0.76, "HSE06-D3(BJ)": 0.83, "rev-vdW-DF2": 0.7, "RPBE": 0.91, "ωB97M-V on a cluster": 0.9}, "agreement": "The slab's 3 methods with dispersion span 0.13 eV, or 17% of r²SCAN+rVV10's value.", "zero_point_term_to_add_eV": {"r²SCAN+rVV10": -0.07}}, {"quantity": "saddle's energy from the gas", "definition": "The energy of the saddle less that of the reactants apart. It's negative where the saddle lies below the gas's level.", "eV": {"r²SCAN+rVV10": -0.33, "HSE06-D3(BJ)": -0.17, "rev-vdW-DF2": -0.08, "RPBE": 0.89, "ωB97M-V on a cluster": -0.2}, "agreement": "The slab's 3 methods with dispersion agree on the sign, and span 0.25 eV, or 76% of r²SCAN+rVV10's value. RPBE, without dispersion, has the opposite sign to r²SCAN+rVV10.", "zero_point_term_to_add_eV": {"r²SCAN+rVV10": -0.03}}, {"quantity": "reverse barrier", "definition": "The energy of the saddle less that of the path's end.", "eV": {"r²SCAN+rVV10": 0.54, "HSE06-D3(BJ)": 0.62, "rev-vdW-DF2": 0.51, "RPBE": 0.62, "ωB97M-V on a cluster": 0.63}, "agreement": "The slab's 3 methods with dispersion span 0.11 eV, or 20% of r²SCAN+rVV10's value.", "zero_point_term_to_add_eV": {"r²SCAN+rVV10": -0.05}}, {"quantity": "largest rise", "definition": "Each method's own largest rise from one state to a later one, between the reactants and the products, among the states that it calculated. In r²SCAN+rVV10 it's from the adsorbed complex to the products apart.", "eV": {"r²SCAN+rVV10": 1.02, "HSE06-D3(BJ)": 0.83, "rev-vdW-DF2": 0.84, "RPBE": 0.91, "ωB97M-V on a cluster": 0.93}, "agreement": "The slab's 3 methods with dispersion span 0.19 eV, or 19% of r²SCAN+rVV10's value.", "zero_point_term_to_add_eV": {"r²SCAN+rVV10": -0.12}}, {"quantity": "adsorption energy", "definition": "The energy of the adsorbed complex less that of the reactants apart. It's negative where the gas binds, before it reacts. Only places near the reacting sites were searched.", "eV": {"r²SCAN+rVV10": -1.09, "HSE06-D3(BJ)": -1.0, "rev-vdW-DF2": -0.78, "RPBE": -0.02, "ωB97M-V on a cluster": -1.11}, "agreement": "The slab's 3 methods with dispersion agree on the sign, and span 0.31 eV, or 28% of r²SCAN+rVV10's value.", "zero_point_term_to_add_eV": {"r²SCAN+rVV10": 0.05}}, {"quantity": "reaction energy", "definition": "The energy of the products apart less that of the reactants apart. It's negative where the step releases energy. The surface after was relaxed from this path's end, and may not be in its lowest form.", "eV": {"r²SCAN+rVV10": -0.07, "HSE06-D3(BJ)": -0.18, "rev-vdW-DF2": 0.06, "RPBE": 0.46, "ωB97M-V on a cluster": -0.18}, "agreement": "The slab's 3 methods with dispersion disagree on the sign, and span 0.24 eV. RPBE, without dispersion, has the opposite sign to r²SCAN+rVV10.", "zero_point_term_to_add_eV": {"r²SCAN+rVV10": -0.07}}, {"quantity": "reaction energy to the lowest product found", "definition": "The same equation's energy, to the lowest product of a separate search over sites and conformers, which a learned potential proposed and DFT relaxed. No path to that product was calculated. This case's series take this value. Its route or site, before it relaxed: at an OH bonded to one Si, with the proton of a neighbour, an OH bonded to one Si. In it O98 is bonded to Si74 and Ti113; H102 is bonded to O105; O105 is bonded to H102, Si81 and Ti113; Ti113 is bonded to F116, O98, F115, F117 and O105.", "eV": {"r²SCAN+rVV10": -0.18, "HSE06-D3(BJ)": -0.25, "rev-vdW-DF2": -0.03, "RPBE": 0.44}, "agreement": "The slab's 3 methods with dispersion agree on the sign, and span 0.22 eV, or 122% of r²SCAN+rVV10's value. RPBE, without dispersion, has the opposite sign to r²SCAN+rVV10."}, {"quantity": "reaction energy before anything leaves", "definition": "The energy of the path's end less that of the reactants apart.", "eV": {"r²SCAN+rVV10": -0.86, "HSE06-D3(BJ)": -0.79, "rev-vdW-DF2": -0.59, "RPBE": 0.27, "ωB97M-V on a cluster": -0.83}, "agreement": "The slab's 3 methods with dispersion agree on the sign, and span 0.27 eV, or 31% of r²SCAN+rVV10's value. RPBE, without dispersion, has the opposite sign to r²SCAN+rVV10.", "zero_point_term_to_add_eV": {"r²SCAN+rVV10": 0.02}}, {"quantity": "desorption energy of what leaves", "definition": "The energy of the products apart less that of the path's end. It includes the surface's relaxation afterwards, and no barrier to it was searched for.", "eV": {"r²SCAN+rVV10": 0.8, "HSE06-D3(BJ)": 0.61, "rev-vdW-DF2": 0.64, "RPBE": 0.19, "ωB97M-V on a cluster": 0.66}, "agreement": "The slab's 3 methods with dispersion agree on the sign, and span 0.19 eV, or 24% of r²SCAN+rVV10's value. RPBE, without dispersion, has the same sign as r²SCAN+rVV10.", "zero_point_term_to_add_eV": {"r²SCAN+rVV10": -0.1}}], "rate_constants": {"about": "log₁₀ of rates in s⁻¹ over one saddle at one site, by harmonic transition-state theory. Each takes its method's energies, and r²SCAN+rVV10's quantum vibrations of the atoms that the zero-point terms cover, with those under 50 cm⁻¹ raised to that. The spread is that of the methods with dispersion. It isn't the whole error, since tunnelling, other paths, anharmonic motion and the other atoms' entropy are left out. None is given where a barrier is too low for the theory, or from a molecule that the method binds by under 3kT. They haven't been checked against measurements, and aren't rates of growth or etching.", "tables": [{"of": "From the gas over the saddle. It's for a free site and an ideal gas at 1 Torr, and holds while adsorbed molecules mostly desorb again. None is given where they would mostly fill the site. The products lie above this saddle, so the whole step can be far slower.", "rates": [{"celsius": 100, "log10_per_second": {"r²SCAN+rVV10": null, "HSE06-D3(BJ)": null, "rev-vdW-DF2": 1.2, "RPBE": -11.8, "ωB97M-V on a cluster": null}}, {"celsius": 200, "log10_per_second": {"r²SCAN+rVV10": 3.6, "HSE06-D3(BJ)": 1.9, "rev-vdW-DF2": 0.9, "RPBE": -9.3, "ωB97M-V on a cluster": 2.3}, "spread_in_decades": 2.7}, {"celsius": 300, "log10_per_second": {"r²SCAN+rVV10": 3.0, "HSE06-D3(BJ)": 1.6, "rev-vdW-DF2": 0.8, "RPBE": -7.7, "ωB97M-V on a cluster": 1.9}, "spread_in_decades": 2.2}, {"celsius": 400, "log10_per_second": {"r²SCAN+rVV10": 2.5, "HSE06-D3(BJ)": 1.3, "rev-vdW-DF2": 0.7, "RPBE": -6.6, "ωB97M-V on a cluster": 1.6}, "spread_in_decades": 1.8}]}, {"of": "From the adsorbed complex over the saddle. The molecule can desorb instead, so this doesn't rank gases by how readily they react. The products lie above this saddle, so the whole step can be far slower.", "rates": [{"celsius": 100, "log10_per_second": {"r²SCAN+rVV10": 2.8, "HSE06-D3(BJ)": 1.8, "rev-vdW-DF2": 3.6, "RPBE": null, "ωB97M-V on a cluster": 0.8}, "spread_in_decades": 2.8}, {"celsius": 200, "log10_per_second": {"r²SCAN+rVV10": 4.6, "HSE06-D3(BJ)": 3.9, "rev-vdW-DF2": 5.3, "RPBE": null, "ωB97M-V on a cluster": 3.1}, "spread_in_decades": 2.2}, {"celsius": 300, "log10_per_second": {"r²SCAN+rVV10": 5.9, "HSE06-D3(BJ)": 5.3, "rev-vdW-DF2": 6.4, "RPBE": null, "ωB97M-V on a cluster": 4.6}, "spread_in_decades": 1.8}, {"celsius": 400, "log10_per_second": {"r²SCAN+rVV10": 6.7, "HSE06-D3(BJ)": 6.2, "rev-vdW-DF2": 7.2, "RPBE": null, "ωB97M-V on a cluster": 5.6}, "spread_in_decades": 1.6}]}, {"of": "Backwards from the path's end over the saddle. The molecule can desorb instead, so this doesn't rank gases by how readily they react.", "rates": [{"celsius": 100, "log10_per_second": {"r²SCAN+rVV10": 5.9, "HSE06-D3(BJ)": 4.7, "rev-vdW-DF2": 6.3, "RPBE": null, "ωB97M-V on a cluster": 4.6}, "spread_in_decades": 1.7}, {"celsius": 200, "log10_per_second": {"r²SCAN+rVV10": 7.3, "HSE06-D3(BJ)": 6.4, "rev-vdW-DF2": 7.6, "RPBE": null, "ωB97M-V on a cluster": 6.3}, "spread_in_decades": 1.3}, {"celsius": 300, "log10_per_second": {"r²SCAN+rVV10": 8.2, "HSE06-D3(BJ)": 7.4, "rev-vdW-DF2": 8.4, "RPBE": null, "ωB97M-V on a cluster": 7.3}, "spread_in_decades": 1.1}, {"celsius": 400, "log10_per_second": {"r²SCAN+rVV10": 8.8, "HSE06-D3(BJ)": 8.1, "rev-vdW-DF2": 9.0, "RPBE": null, "ωB97M-V on a cluster": 8.1}, "spread_in_decades": 0.9}]}]}, "notes": ["HSE06-D3(BJ)'s exact exchange is on VASP's coarser grid (PRECFOCK = Fast). "], "states": {"about": "All of these are r²SCAN+rVV10's, unless a key names another method. An atom's number is its place in the cell, and a bonded neighbour is any atom within about 1.3 times the sum of the covalent radii, which at a saddle can be a mere contact. Energies count from the surface before the step, with any arriving gas far away. An imaginary wavenumber is from DFT's curvature along a direction that the optimiser's model gave, so its size is roughly a lower limit. Stiff vibrations are the harmonic ones above 1300 cm⁻¹, of the atoms around the reacting bonds alone. A slab's gap and edges are those of the whole thin slab at its k-points, surface states and underside included, so they aren't the material's own. Where a molecule has no bound empty level, its LUMO is a state of its box. The dipole is the whole cell's, and is positive where its positive end is on top. Bader's charges are from VASP's smooth valence density, in basins that critic2 found, and in tests lay up to 0.23 e from those of our DFT code (about 6% of Si's, and 10% of H's). ", "in_order": [{"state": "the surface before the step", "is": "a minimum", "lengths_Å": {"O105–H109": 0.96, "H102–O105": 2.31, "O98–H102": 0.97}, "stiff_vibrations_per_cm": [3705, 3773], "bonded_neighbours_Å": {"O98": "H102 0.97, Si74 1.63", "H102": "O98 0.97", "O105": "H109 0.96, Si81 1.63", "H109": "O105 0.96"}, "bader_charges_e": {"O98": -1.49, "H102": 0.69, "O105": -1.47, "H109": 0.68}, "gap_eV": {"r²SCAN+rVV10": 6.71, "HSE06-D3(BJ)": 7.75}, "band_edges_from_the_vacuum_eV": {"r²SCAN+rVV10": {"highest_filled": -8.31, "lowest_empty": -1.59}, "HSE06-D3(BJ)": {"highest_filled": -9.19, "lowest_empty": -1.44}}, "dipole_e_Å": -0.1}, {"state": "the arriving gas", "is": "a molecule of TiF₄", "lengths_Å": {"Ti113–F115": 1.75}, "bonded_neighbours_Å": {"Ti113": "F117 1.75, F116 1.75, F114 1.75, F115 1.75", "F115": "Ti113 1.75"}, "bader_charges_e": {"Ti113": 2.4, "F115": -0.6}, "homo_lumo_gap_eV": {"r²SCAN+rVV10": 6.95, "HSE06-D3(BJ)": 8.62}}, {"state": "the adsorbed complex", "is": "a minimum off the path, the lowest that was found with the gas whole, which may lie at another site", "energy_eV": -1.09, "lengths_Å": {"Ti113–F115": 1.81, "Ti113–O98": 2.3, "Ti113–O105": 2.32}, "stiff_vibrations_per_cm": [3704, 3776], "bonded_neighbours_Å": {"O98": "H102 0.97, Si74 1.67, Ti113 2.30", "O105": "H109 0.97, Si81 1.65, Ti113 2.32", "Ti113": "F114 1.75, F116 1.76, F115 1.81, F117 1.83, O98 2.30, O105 2.32", "F115": "Ti113 1.81"}, "bader_charges_e": {"O98": -1.45, "O105": -1.47, "Ti113": 2.45, "F115": -0.67, "sum over the atoms from the gas": -0.08}, "gap_eV": {"r²SCAN+rVV10": 4.18, "HSE06-D3(BJ)": 5.66}, "dipole_e_Å": -0.5, "other_bonds_since_the_reactants": "O105–Ti113 formed"}, {"state": "the path's start", "is": "a minimum", "energy_eV": -0.92, "lengths_Å": {"H109–F115": 1.86, "Ti113–O98": 2.25, "O105–H109": 0.97, "H102–O105": 2.13, "Ti113–F115": 1.82, "O98–H102": 0.98}, "other_bonds_since_the_reactants": "O106–Ti113 formed"}, {"state": "the saddle", "is": "a saddle", "energy_eV": -0.33, "lengths_Å": {"H109–F115": 1.4, "Ti113–O98": 2.01, "O105–H109": 1.05, "H102–O105": 1.08, "Ti113–F115": 1.91, "O98–H102": 1.51}, "angles_deg": {"O105–H109–F115": 152, "Ti113–F115–H109": 122, "F115–Ti113–O98": 84, "H102–O98–Ti113": 108}, "imaginary_wavenumber_per_cm": 245, "stiff_vibrations_per_cm": [1631, 2015, 2577], "bonded_neighbours_Å": {"O98": "Si74 1.63, Ti113 2.01", "H102": "O105 1.08", "O105": "H109 1.05, H102 1.08, Si81 1.71", "H109": "O105 1.05", "Ti113": "F116 1.74, F117 1.80, F114 1.81, F115 1.91, O98 2.01", "F115": "Ti113 1.91"}, "bader_charges_e": {"O98": -1.47, "H102": 0.68, "O105": -1.45, "H109": 0.71, "Ti113": 2.46, "F115": -0.71}, "gap_eV": {"r²SCAN+rVV10": 4.67, "HSE06-D3(BJ)": 6.13}, "dipole_e_Å": -0.47}, {"state": "the path's end", "is": "a minimum", "energy_eV": -0.86, "lengths_Å": {"H109–F115": 1.01, "Ti113–O98": 1.86, "O105–H109": 1.4, "H102–O105": 0.97, "Ti113–F115": 2.12, "O98–H102": 3.73}, "stiff_vibrations_per_cm": [2420, 3629], "bonded_neighbours_Å": {"O98": "Si74 1.61, Ti113 1.86", "H102": "O105 0.97", "O105": "H102 0.97, Si81 1.66", "H109": "F115 1.01", "Ti113": "F116 1.74, F114 1.80, F117 1.81, F115 2.12, O98 1.86, O106 2.51", "F115": "H109 1.01, Ti113 2.12"}, "bader_charges_e": {"O98": -1.43, "H102": 0.71, "O105": -1.47, "H109": 0.75, "Ti113": 2.45, "F115": -0.78}, "gap_eV": {"r²SCAN+rVV10": 4.7, "HSE06-D3(BJ)": 6.12}, "dipole_e_Å": -0.46, "other_bonds_since_the_reactants": "O106–Ti113 formed"}, {"state": "the surface after the step", "is": "a minimum", "lengths_Å": {"Ti113–O98": 1.79, "H102–O105": 0.96, "O98–H102": 3.73}, "stiff_vibrations_per_cm": [3773], "bonded_neighbours_Å": {"O98": "Si74 1.63, Ti113 1.79", "H102": "O105 0.96", "O105": "H102 0.96, Si81 1.61", "Ti113": "F116 1.75, F117 1.77, F114 1.79, O98 1.79, O106 2.49"}, "bader_charges_e": {"O98": -1.37, "H102": 0.7, "O105": -1.49, "Ti113": 2.4}, "gap_eV": {"r²SCAN+rVV10": 4.44, "HSE06-D3(BJ)": 5.88}, "band_edges_from_the_vacuum_eV": {"r²SCAN+rVV10": {"highest_filled": -8.41, "lowest_empty": -3.96}, "HSE06-D3(BJ)": {"highest_filled": -9.33, "lowest_empty": -3.45}}, "dipole_e_Å": -0.3, "other_bonds_since_the_reactants": "O106–Ti113 formed"}, {"state": "the leaving gas", "is": "a molecule of HF", "lengths_Å": {"H109–F115": 0.92}, "stiff_vibrations_per_cm": [4047], "bonded_neighbours_Å": {"H109": "F115 0.92", "F115": "H109 0.92"}, "bader_charges_e": {"H109": 0.75, "F115": -0.75}, "homo_lumo_gap_eV": {"r²SCAN+rVV10": 9.72, "HSE06-D3(BJ)": 10.72}}]}, "structures": {"about": "Positions in Å of the reacting groups and the atoms that hold them, with the vacuum along +z. The slab is periodic in its plane, so two bonded atoms may be printed a cell apart. The minima and saddles are r²SCAN+rVV10's.", "the path's start": "Si74 1.25 10.65 12.39; Si81 5.03 12.33 12.76; O98 1.68 11.27 13.88; H102 2.64 11.14 14.05; O105 4.72 11.55 14.15; O106 1.23 14.74 14.22; H109 4.41 12.10 14.89; Ti113 1.07 12.67 15.54; F114 -0.49 12.60 14.64; F115 2.87 12.92 15.52; F116 0.94 11.29 16.60; F117 0.67 13.96 16.68", "the saddle": "Si74 1.32 10.73 12.42; Si81 4.97 12.40 12.65; O98 1.87 11.38 13.80; H102 3.38 11.34 13.88; O105 4.38 11.67 14.08; O106 1.22 14.63 14.11; H109 4.05 12.33 14.83; Ti113 1.20 12.43 15.39; F114 -0.46 12.38 14.66; F115 3.03 12.93 15.58; F116 1.14 11.09 16.49; F117 0.78 13.78 16.49", "the path's end": "Si74 1.16 10.67 12.39; Si81 5.04 12.21 12.70; O98 1.28 11.48 13.77; H102 4.85 10.48 14.15; O105 4.77 11.45 14.15; O106 1.23 14.53 14.14; H109 3.74 11.96 14.95; Ti113 0.94 12.36 15.37; F114 -0.81 12.65 15.13; F115 3.06 12.42 15.53; F116 0.87 11.01 16.47; F117 1.17 13.74 16.51"}, "run_times": ["search for the step's paths with the learned potential PET-MAD and D3(BJ) (117 atoms): 4,576 s on 16 vCPUs (AMD EPYC).", "first guesses at the step's saddles with the learned potential PET-MAD and D3(BJ) (117 atoms): 298 s on 16 vCPUs (Intel Xeon).", "searches for saddles and their ends with a learned potential, and not DFT, 3 runs (117 atoms): 28 to 191 s each on one shared H100.", "relaxations with a learned potential, and not DFT, 2 runs (115 to 117 atoms): 38 to 56 s each on one shared H100.", "checks of the proposed structures with the learned potential PET-MAD and D3(BJ), 2 runs (117 atoms): 67 to 218 s each on 8 vCPUs (AMD EPYC, Intel Xeon).", "search for the lowest product with the learned potential PET-MAD and D3(BJ) (117 atoms): 560 s on 16 vCPUs (AMD EPYC).", "single points of a molecule or a capped cluster in HSE06-D3(BJ), ωB97M-V, r²SCAN+rVV10, in a triple-zeta basis, in PySCF, 3 runs (2 to 18 atoms): 5 to 88 s each on 8 vCPUs (AMD EPYC).", "single points of a molecule or a capped cluster in HSE06-D3(BJ), ωB97M-V, r²SCAN+rVV10, in a triple-zeta basis, in PySCF, 4 runs (21 to 23 atoms): 234 to 461 s each on 16 vCPUs (AMD EPYC)."]}